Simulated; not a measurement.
{"material": "amorphous SiO₂/largely crystalline HfO₂ with an oxide layer of 50% Ca and 50% Dy", "family": "dipole layers between amorphous silica and largely crystalline hafnia", "design": {"dopant": "Ca", "codopant": "Dy", "share": 50}, "added_cations_1e14_per_cm2": {"Ca": 3.63, "Dy": 3.63}, "method": "Learned potentials made this structure. NEP89 quenched the two films, and PET-MAD relaxed them, and then, with every mass set to 25 u, melted the middle of the stack at 5000 K, held it at 3200 K for 4.5 ps, cooled it to 1400 K in 9 ps and then to 100 K, and relaxed it. r²SCAN in our DFT code at 500 eV (PAW, Γ point, dipole correction) then relaxed it for up to 12 steps, towards 0.12 eV/Å. Atoms tagged 0 stayed where the potentials put them, and those tagged 2 moved as one body. The undoped stacks' and crystalline oxides' values were calculated beforehand in our DFT code, with the same PAW files. A threshold shift is the vacuum step of a blank, which is the same stack with a layer of HfO₂, less this stack's. The learned potential is poor for open 4f shells, so it melted Y in place of Dy, and only the DFT relaxation tells the two apart. There Dy is trivalent, with its 4f electrons held in the core, so their levels are left out of the gap.", "check_against_measurements": "This method missed its check: for six elements, differences between mean shifts were 0.32 V off, where 0.25 was allowed and predicting no change gives 0.44. That supports a large change's direction, and not its size. The other quantities are unchecked. No measured shift was compared for Ca. Measured with Dy alone, in other stacks: about −0.25 V from a 1 nm cap, of which an unknown share reached the interface (Van Elshocht et al., Journal of Vacuum Science and Technology B 27, 209, 2009).", "limits": "There is no silicon channel, gate metal or fixed charge, and the layer was put at the interface by hand. The potentials have no explicit long-range electrostatics. PET-MAD's energies favour large dipoles more than r²SCAN's do, so it probably exaggerates differences between layers. The slab's free faces can set its gap. The melt's height is fixed by an assumed volume for each oxide, which the added thickness mostly repeats.", "note": "This is one small glass. Its step scatters from glass to glass by 0.6 to 1.2 V, depending on the layer, so only the mean of many is a prediction. A state's shares are as our DFT code divides it among the atoms, and another division would give other shares.", "caution": "Some of these results are doubtful; see the notes after them.", "zero_of_the_shifts": "The blank only adds HfO₂ to HfO₂, which should shift nothing, yet its vacuum step lies 0.26 ± 0.05 V from that of the stack with no layer, for an unknown cause. So the zero of these shifts is unsure by about that much, and those from the blank were mostly more negative than the measured ones.", "threshold_shift_of_all_cells_V": {"mean": -0.68, "standard_error": 0.082, "cells": 128, "mean_from_the_stack_with_no_layer": -0.415}, "r2SCAN": {"vacuum_step_hafnia_less_silica_eV": -1.383, "slab_gap_eV": 4.383, "highest_filled_state_shares": {"O": 0.95, "Si": 0.04, "Hf": 0.0, "Dy": 0.01, "Ca": 0.0}, "lowest_empty_state_shares": {"O": 0.41, "Si": 0.0, "Hf": 0.58, "Dy": 0.01, "Ca": 0.0}, "threshold_shift_V": 0.014, "largest_force_left_eV_per_angstrom": 0.413, "dopants": {"Ca": {"effective_coordination_number": 4.13, "oxygen_bond_angstrom": 2.333, "share_of_its_oxygens_on_Si": 0.73, "share_of_its_oxygens_on_Hf": 0.33}, "Dy": {"effective_coordination_number": 4.67, "oxygen_bond_angstrom": 2.223, "share_of_its_oxygens_on_Si": 0.44, "share_of_its_oxygens_on_Hf": 0.5}}, "Si_O_Si_bridges": 42, "oxygens_on_one_Si": 12, "O_O_bonds": 0}, "structure_from_the_learned_potentials": {"cell_angstrom": [10.5, 10.5, 29.0], "elements": "O O Si O O O O Si Si O O Si O O O Si O O Si Si Si O O Si O O O Si O O Si Si O O O O O Si Si O O O Si Si O O Si O O Si O O O O O O O O O Si O Si Si O O O O Si Si O O Si Hf O O O Hf Hf O O O Hf O Hf O Hf Hf O O Hf Hf O O O O Hf O O O O Hf Hf O Hf Hf O O O O O O O O O Hf Hf Hf Hf O O O O O Hf O O Hf O O O O Hf O O O Hf Hf O O O Hf O O O Dy Ca O Dy Dy Ca O Ca O O Ca O O Dy O O O O", "tags": "100010111010110001101101111100110011101101010001000101011110010100001000112212121111212222222122211212122112112211121222122111111112122211221221111111111111111111", "positions_angstrom": [[8.58, 1.485, 11.199], [0.514, 7.755, 8.095], [7.578, 5.099, 6.134], [5.448, 2.96, 7.488], [0.368, 0.3, 10.82], [6.96, 9.418, 5.917], [8.428, 3.728, 17.981], [8.519, 0.959, 12.724], [3.44, 0.046, 9.505], [1.35, 4.02, 5.549], [1.386, 9.681, 12.924], [0.034, 3.964, 6.534], [0.029, 2.882, 10.292], [5.38, 6.541, 14.861], [3.249, 5.728, 5.78], [6.077, 6.374, 8.388], [7.47, 6.648, 5.56], [9.717, 6.279, 9.745], [9.897, 1.442, 10.167], [3.808, 7.034, 6.544], [5.666, 0.331, 12.526], [5.777, 0.816, 10.975], [5.039, 7.69, 5.715], [7.665, 8.933, 11.757], [9.23, 5.204, 12.164], [7.435, 9.433, 10.241], [4.562, 0.472, 13.648], [5.235, 4.883, 10.766], [6.71, 7.757, 7.821], [0.316, 5.029, 7.725], [6.192, 10.318, 9.699], [1.583, 0.419, 11.883], [4.504, 6.445, 7.918], [2.979, 3.756, 7.621], [8.671, 9.823, 12.663], [2.964, 0.19, 11.034], [9.417, 1.787, 13.735], [4.164, 3.02, 8.445], [9.342, 6.526, 11.319], [7.894, 7.35, 11.728], [4.05, 3.232, 5.297], [1.856, 6.141, 9.712], [5.555, 2.891, 5.882], [1.072, 8.091, 12.849], [9.461, 0.794, 8.728], [3.743, 1.508, 8.853], [9.966, 0.881, 7.198], [4.768, 9.579, 9.489], [0.534, 10.145, 6.886], [2.902, 4.169, 6.03], [2.411, 9.718, 8.625], [6.161, 5.978, 9.94], [6.595, 4.036, 5.37], [6.94, 1.166, 13.254], [0.008, 2.388, 6.922], [6.174, 9.204, 12.503], [7.604, 5.897, 16.147], [4.012, 5.899, 11.153], [2.419, 7.438, 12.147], [0.559, 6.25, 8.736], [9.084, 4.483, 5.968], [6.384, 6.992, 16.052], [1.488, 8.949, 7.539], [4.64, 3.737, 9.816], [8.576, 0.774, 6.388], [6.12, 1.372, 5.706], [6.996, 5.216, 7.669], [7.029, 0.372, 6.643], [2.391, 6.039, 11.262], [2.605, 8.134, 6.654], [6.599, 0.377, 8.267], [6.583, 7.89, 6.196], [1.724, 8.954, 18.483], [3.028, 9.012, 20.063], [6.553, 5.489, 23.695], [1.634, 0.241, 21.889], [4.465, 3.694, 19.572], [2.745, 8.988, 22.171], [8.285, 2.002, 19.957], [9.411, 3.74, 21.69], [7.452, 2.046, 16.098], [1.738, 1.891, 18.163], [1.415, 1.929, 16.193], [9.71, 3.693, 19.588], [4.111, 1.991, 23.659], [1.732, 5.456, 18.353], [0.158, 0.238, 23.276], [4.164, 0.242, 21.695], [9.359, 1.991, 23.65], [2.748, 1.991, 22.18], [7.995, 5.489, 22.167], [9.358, 5.494, 23.646], [6.554, 8.984, 23.695], [0.552, 0.104, 18.043], [1.302, 1.989, 23.703], [5.41, 0.236, 23.28], [4.161, 3.738, 21.696], [8.058, 7.293, 18.278], [0.712, 7.554, 14.306], [6.88, 3.737, 21.888], [4.385, 7.15, 19.578], [5.408, 7.236, 23.273], [2.964, 7.261, 18.173], [5.409, 3.737, 23.281], [7.997, 1.988, 22.173], [8.28, 5.41, 20.008], [0.273, 5.506, 19.806], [1.631, 3.739, 21.89], [5.815, 3.778, 17.867], [5.59, 5.504, 19.739], [9.408, 7.238, 21.684], [6.881, 0.238, 21.886], [3.041, 0.131, 18.03], [0.397, 7.222, 17.866], [7.065, 2.038, 18.139], [0.156, 3.739, 23.279], [7.12, 9.14, 18.263], [2.745, 5.491, 22.173], [1.301, 5.492, 23.697], [9.413, 0.243, 21.688], [3.037, 5.457, 20.031], [4.159, 7.236, 21.689], [6.554, 1.985, 23.699], [4.411, 0.264, 19.486], [8.261, 9.083, 20.032], [5.515, 8.873, 19.458], [9.681, 0.238, 19.589], [5.583, 1.974, 19.672], [3.07, 1.968, 19.951], [1.981, 5.506, 16.312], [0.333, 1.954, 19.735], [0.156, 7.238, 23.271], [0.294, 8.903, 19.887], [1.628, 7.239, 21.879], [4.111, 8.987, 23.646], [7.995, 8.988, 22.165], [7.123, 5.368, 18.278], [5.817, 0.313, 17.785], [6.879, 7.238, 21.878], [1.303, 8.986, 23.695], [9.61, 7.212, 19.584], [9.36, 8.99, 23.641], [4.109, 5.492, 23.651], [3.147, 3.796, 18.03], [0.012, 6.142, 15.638], [6.577, 3.59, 14.096], [10.404, 7.678, 11.795], [4.093, 4.931, 16.225], [0.121, 3.572, 12.411], [2.93, 1.893, 14.481], [10.132, 4.246, 14.768], [5.354, 6.944, 12.696], [1.752, 4.878, 12.108], [1.633, 1.795, 12.698], [6.17, 0.294, 15.485], [8.35, 0.245, 18.032], [6.754, 8.588, 16.194], [9.784, 2.557, 15.882], [0.53, 3.734, 17.975], [5.527, 6.605, 17.449], [5.924, 4.595, 12.169], [4.555, 3.383, 14.948]]}, "structure_after_r2SCAN": {"cell_angstrom": [10.5, 10.5, 29.0], "elements": "O O Si O O O O Si Si O O Si O O O Si O O Si Si Si O O Si O O O Si O O Si Si O O O O O Si Si O O O Si Si O O Si O O Si O O O O O O O O O Si O Si Si O O O O Si Si O O Si Hf O O O Hf Hf O O O Hf O Hf O Hf Hf O O Hf Hf O O O O Hf O O O O Hf Hf O Hf Hf O O O O O O O O O Hf Hf Hf Hf O O O O O Hf O O Hf O O O O Hf O O O Hf Hf O O O Hf O O O Dy Ca O Dy Dy Ca O Ca O O Ca O O Dy O O O O", "tags": "100010111010110001101101111100110011101101010001000101011110010100001000112212121111212222222122211212122112112211121222122111111112122211221221111111111111111111", "positions_angstrom": [[8.62, 1.498, 11.084], [0.514, 7.755, 8.095], [7.578, 5.099, 6.134], [5.448, 2.96, 7.488], [0.456, 0.381, 10.783], [6.96, 9.418, 5.917], [9.16, 3.298, 17.675], [8.668, 0.904, 12.581], [3.483, 0.022, 9.474], [1.35, 4.02, 5.549], [1.379, 9.726, 12.88], [0.034, 3.964, 6.534], [0.11, 2.918, 10.203], [5.74, 6.375, 14.744], [3.249, 5.728, 5.78], [6.077, 6.374, 8.388], [7.47, 6.648, 5.56], [9.86, 6.248, 9.897], [9.96, 1.487, 10.108], [3.808, 7.034, 6.544], [5.828, 0.242, 12.492], [5.86, 0.719, 10.942], [5.039, 7.69, 5.715], [7.792, 8.852, 11.669], [9.17, 5.03, 12.249], [7.466, 9.301, 10.155], [4.728, 0.297, 13.61], [5.287, 4.872, 10.737], [6.71, 7.757, 7.821], [0.316, 5.029, 7.725], [6.232, 10.23, 9.663], [1.681, 0.434, 11.84], [4.504, 6.445, 7.918], [2.979, 3.756, 7.621], [8.848, 9.775, 12.473], [3.049, 0.128, 11.016], [9.611, 1.774, 13.514], [4.164, 3.02, 8.445], [9.425, 6.4, 11.473], [7.993, 7.266, 11.716], [4.05, 3.232, 5.297], [1.96, 6.114, 9.566], [5.555, 2.891, 5.882], [1.306, 8.108, 12.813], [9.461, 0.794, 8.728], [3.743, 1.508, 8.853], [9.966, 0.881, 7.198], [4.792, 9.532, 9.425], [0.534, 10.145, 6.886], [2.902, 4.169, 6.03], [2.411, 9.718, 8.625], [6.163, 6.021, 9.939], [6.595, 4.036, 5.37], [7.123, 1.058, 13.17], [0.008, 2.388, 6.922], [6.346, 9.123, 12.47], [7.879, 5.345, 15.776], [4.048, 5.829, 11.202], [2.498, 7.656, 11.762], [0.559, 6.25, 8.736], [9.084, 4.483, 5.968], [6.904, 6.674, 15.826], [1.488, 8.949, 7.539], [4.656, 3.737, 9.805], [8.576, 0.774, 6.388], [6.12, 1.372, 5.706], [6.996, 5.216, 7.669], [7.029, 0.372, 6.643], [2.457, 6.145, 11.119], [2.605, 8.134, 6.654], [6.599, 0.377, 8.267], [6.583, 7.89, 6.196], [2.517, 8.507, 18.16], [3.813, 8.573, 19.743], [7.354, 5.018, 23.391], [2.435, -0.23, 21.585], [5.207, 3.225, 19.292], [3.546, 8.516, 21.867], [9.077, 1.563, 19.681], [10.212, 3.268, 21.387], [8.158, 1.523, 15.962], [2.464, 1.441, 17.833], [1.976, 1.56, 15.916], [10.468, 3.272, 19.285], [4.912, 1.52, 23.355], [2.5, 4.982, 18.078], [0.959, -0.234, 22.972], [4.965, -0.23, 21.391], [10.16, 1.519, 23.346], [3.549, 1.519, 21.876], [8.796, 5.017, 21.863], [10.159, 5.022, 23.342], [7.355, 8.512, 23.392], [1.32, -0.366, 17.746], [2.103, 1.518, 23.399], [6.21, -0.236, 22.976], [4.962, 3.266, 21.392], [8.867, 6.812, 17.866], [1.51, 7.539, 14.295], [7.681, 3.265, 21.584], [5.168, 6.712, 19.268], [6.209, 6.764, 22.97], [3.712, 6.797, 17.887], [6.21, 3.265, 22.977], [8.798, 1.516, 21.869], [9.055, 4.973, 19.687], [1.063, 5.069, 19.542], [2.432, 3.267, 21.586], [6.531, 3.336, 17.612], [6.367, 5.044, 19.477], [10.209, 6.766, 21.38], [7.682, -0.234, 21.582], [3.814, -0.294, 17.706], [1.171, 6.724, 17.542], [7.824, 1.574, 17.943], [0.957, 3.267, 22.975], [7.876, 8.68, 17.97], [3.546, 5.019, 21.869], [2.102, 5.02, 23.393], [10.214, -0.229, 21.384], [3.819, 4.977, 19.718], [4.96, 6.765, 21.385], [7.354, 1.514, 23.396], [5.166, -0.186, 19.208], [9.066, 8.554, 19.718], [6.311, 8.427, 19.218], [10.476, -0.24, 19.288], [6.342, 1.529, 19.449], [3.828, 1.499, 19.668], [2.817, 5.02, 16.002], [1.089, 1.516, 19.388], [0.957, 6.767, 22.967], [1.096, 8.421, 19.563], [2.429, 6.768, 21.575], [4.912, 8.515, 23.342], [8.796, 8.516, 21.861], [7.837, 4.942, 17.991], [6.562, -0.131, 17.589], [7.68, 6.766, 21.574], [2.104, 8.514, 23.392], [10.379, 6.755, 19.258], [10.161, 8.518, 23.337], [4.91, 5.02, 23.347], [3.871, 3.284, 17.738], [0.966, 5.855, 15.382], [7.34, 3.79, 13.716], [10.441, 7.487, 12.152], [4.948, 4.498, 16.061], [0.336, 3.536, 12.327], [3.386, 1.988, 14.223], [10.697, 4.013, 14.604], [5.48, 6.917, 12.653], [1.688, 5.149, 12.082], [1.851, 1.837, 12.6], [6.552, 0.123, 15.339], [9.102, -0.225, 17.803], [7.412, 8.215, 15.931], [10.339, 2.271, 15.687], [1.254, 3.345, 17.679], [6.242, 6.32, 17.333], [6.064, 4.602, 12.083], [5.329, 3.111, 14.639]]}, "notes_on_the_results": {"known_limit": "Where our DFT code holds a lanthanide's 4f shell in the core, it uses pslibrary's PAW files with an added f projector. That projector was set by agreement with VASP, so a repeat in VASP isn't wholly independent. "}, "run_times": ["melt and quench of 2 cells with the learned potential PET-MAD, 64 runs (162 atoms): 2,986 to 5,353 s each on 4 vCPUs (AMD EPYC, Intel Xeon).", "r²SCAN relaxation in our DFT code, 128 runs (162 atoms): 137 to 1,012 s each on 16 vCPUs (AMD EPYC, Intel Xeon).", "HSE06 single point in our DFT code, 4 runs (162 atoms): 480 to 729 s each on 16 vCPUs (AMD EPYC)."]}